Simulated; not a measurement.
{"formula": "Tm5Ru2", "space_group": "C2/c", "property": "electric field gradients and quadrupole couplings", "method": {"name": "r²SCAN", "program": "our DFT code", "known_error": "In our tests on 74 crystals, 83 quadrupole couplings of various elements lay typically 10% from the measured ones, and within 25% four times in five, though small ones can be far off."}, "notes": ["The gradients are for atoms at rest. Vzz is the tensor's principal value of largest size. A coupling is the size of eQVzz/h, for the isotope's tabulated quadrupole moment Q (Stone, IAEA, INDC(NDS)-0833, 2021). A site's number counts its element's sites in the structure's order.", "In our tests on five metals of lanthanides with 4f in the core, each relaxed in both codes, our DFT code's and VASP's gradients at atoms other than the lanthanide and Pt differed by up to a quarter, and small ones and their asymmetries by more.", "Any hyperfine field from the 4f moments of Tm is left out.", "The remaining notes are on the crystal's structure and ground state.", "Tm is calculated as trivalent, with its 4f electrons held in the core, so their moment and levels are left out. Its PAW file is pslibrary's, regenerated with an added f projector that was set by agreement with VASP."], "caution": "Some of these results are doubtful; see the notes after them.", "structure": {"cell": {"a": 15.381, "b": 6.212, "c": 7.165, "beta": 97.32}, "sites": [["Tm", "4e", 0, 0.0795, 0.25], ["Tm", "8f", 0.093, 0.3866, 0.9132], ["Tm", "8f", 0.2167, 0.0753, 0.3162], ["Ru", "8f", 0.1107, 0.2154, 0.5764]], "relaxed_in": "r²SCAN", "starting_structure": "a calculated one from the Materials Project"}, "values": {"sites": {"Tm1": {"Vzz_1e21_V_per_m2": null}, "Tm2": {"Vzz_1e21_V_per_m2": null}, "Tm3": {"Vzz_1e21_V_per_m2": null}, "Ru": {"Vzz_1e21_V_per_m2": 4.81, "asymmetry": 0.54, "Vzz_axis": "at 15° to its shortest bond (to Tm)", "isotope": "101Ru", "quadrupole_coupling_size_MHz": 53.5, "highest_NQR_line_MHz": 15.3}}}, "ground_state": {"method": "r²SCAN", "program": "our DFT code", "energy_above_hull_meV_per_atom": 0, "magnetic_order_without_4f_moments": "none"}, "notes_on_the_results": {"notes": ["In 10²¹ V/m², Vzz comes out as −8.72 (asymmetry 0.11) at Tm1, −9.89 (asymmetry 0.74) at Tm2 and −13.7 (asymmetry 0.92) at Tm3. That isn't given as a value, since the 4f electrons are frozen as a round shell, which leaves out their own gradient.", "By Löwdin's projections, Ru's d orbitals hold 7.65 electrons, and dxy + dx²−y² − (dxz + dyz)/2 − dz² is −0.01, with z along the axis of Vzz. These counts move charge from anions to cations, so they compare only between sites with like neighbours, and to about 0.03 electron. A positive imbalance makes Vzz more positive, but uneven p orbitals, which aren't counted, often outweigh it.", "Where the asymmetry is near 1, Vzz's sign and axis say little."]}, "run_times": {"this_property": ["Our DFT code, r²SCAN single point with electric field gradients, 2 runs (14 atoms): 20 s (288 k-points) and 31 s (576 k-points) on 16 vCPUs (AMD EPYC).", "Our DFT code, r²SCAN single point (14 atoms, 288 k-points): 29 s on 16 vCPUs (AMD EPYC).", "Together these used 21 vCPU-minutes."]}}